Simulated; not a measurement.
{"formula": "RbBeTiSe3", "space_group": "P2_1/m", "property": "relaxed structure and formation energy", "method": {"name": "r²SCAN+rVV10", "program": "dft"}, "notes": ["A learned potential took the relaxation's first steps, and DFT finished it. No distortion of lower symmetry was looked for, except any that an order of spins or orbitals brings, so the crystal may be unstable against one.", "The hull is built from a list of measured and predicted phases of these elements, in the same method. Most of those were relaxed by a learned potential and then loosely by DFT, which in a few left the potential's cell as it was.", "In our tests the cohesive energies of 22 transition metals missed by 0.4 eV per atom on average, and a compound carries its elements' errors in proportion.", "A label such as Se1 counts that element's sites, in the structure's order.", "The formation energy is relative to bcc Rb, hcp Be, ω-Ti (lower in r²SCAN+rVV10 than its usual form) and trigonal Se.", "Our list of phases has no other structure of this formula, so none was compared.", "r²SCAN+rVV10 can give a metal moments that are too large, or that the real one lacks, and can choose the wrong order."], "caution": "Some of these results are doubtful; see the notes after them.", "structure": {"cell": {"a": 9.122, "b": 3.729, "c": 9.365, "beta": 113.92}, "sites": [["Rb", "2e", 0.2049, 0.25, 0.2415], ["Be", "2e", 0.0823, 0.25, 0.6045], ["Ti", "2e", 0.6477, 0.25, 0.1239], ["Se", "2e", 0.1399, 0.25, 0.8565], ["Se", "2e", 0.5232, 0.25, 0.8293], ["Se", "2e", 0.8121, 0.25, 0.4569]], "relaxed_in": "r²SCAN+rVV10", "before_relaxation": {"source": "a calculated one from the Alexandria database", "space_group": "P2_1/m", "cell": {"a": 9.292, "b": 3.751, "c": 9.551, "beta": 114.9}, "sites": [["Rb", "2e", 0.2051, 0.25, 0.2402], ["Be", "2e", 0.083, 0.25, 0.6037], ["Ti", "2e", 0.6473, 0.25, 0.1252], ["Se", "2e", 0.1418, 0.25, 0.8538], ["Se", "2e", 0.5233, 0.25, 0.8323], ["Se", "2e", 0.813, 0.25, 0.4562]]}}, "values": {"formation_energy_eV_per_atom": -1.275, "energy_above_hull_meV_per_atom": 8, "cohesive_energy_eV_per_atom": 4.23, "band_gap_eV": 0.0, "states_at_fermi_level_per_eV_per_atom": 0.17, "unenhanced_sommerfeld_coefficient_mJ_per_K2_per_mol_of_atoms": 0.39, "density_g_per_cm3": 4.33, "volume_Å3_per_atom": 24.27, "magnetic_order": "ferromagnetic", "kind_of_order_is_decided_in_this_method": false, "net_moment_μB_per_formula_unit": 1.0, "dimensions_of_bonding": 3, "is_polar": false, "nearest_neighbours_Å": {"Be–Se": 2.2, "Ti–Se": 2.52, "Rb–Se": 3.38}, "neighbours": {"Rb": "7 Se at 3.38 to 3.45 Å", "Be": "4 Se (1 at 2.20, 2 at 2.28 and 1 at 2.29 Å) [BeSe₄ tetrahedron]", "Ti": "6 Se at 2.52 to 2.86 Å, 2 Be at 3.31 Å and 2 Ti at 3.32 Å [TiSe₆ octahedron, uneven bonds, angles 83 to 99°]", "Se1": "1 Be at 2.20 Å, 2 Ti at 2.64 Å and 3 Rb (1 at 3.41 and 2 at 3.45 Å)", "Se2": "3 Ti (1 at 2.52 and 2 at 2.58 Å) and 2 Rb at 3.38 Å", "Se3": "3 Be (2 at 2.28 and 1 at 2.29 Å), 1 Ti at 2.86 Å and 2 Rb at 3.44 Å"}, "shortest_distances_of_other_pairs_Å": {"Be–Be": 2.68, "Rb–Rb": 3.73, "Rb–Be": 3.94}, "lowest_mixture_of_other_formulas": [{"formula": "Rb2BeTiSe4", "space_group": "Fddd", "share_of_atoms": 0.444, "formation_energy_eV_per_atom": -1.335, "structure_is_from": "Alexandria"}, {"formula": "RbTi6Se8", "space_group": "P-3", "share_of_atoms": 0.278, "formation_energy_eV_per_atom": -1.424, "structure_is_from": "the Materials Project"}, {"formula": "Rb2Be3Se4", "space_group": "Ibam", "share_of_atoms": 0.167, "formation_energy_eV_per_atom": -1.13, "structure_is_from": "OQMD"}, {"formula": "BeSe", "space_group": "F-43m", "share_of_atoms": 0.111, "formation_energy_eV_per_atom": -0.943, "structure_is_from": "the Materials Project"}], "energy_above_that_mixture_meV_per_atom": 8}, "notes_on_the_results": {"notes": ["The states at the Fermi level are averaged over about 0.1 eV. Its bands overlap so little that this average may be what gives it most of them, so they and the Sommerfeld coefficient are only rough.", "Through its 4 Se, Be shares edges with 2 Be and 2 Ti, and corners with 2 Be (Be–Se–Be 110°) and 1 Ti. Through its 6 Se, Ti shares edges with 2 Be and 4 Ti, and a corner with 1 Be. That count leaves out Rb.", "The magnetic order is undecided, since the lowest states are too close to rank with confidence.", "It has no gap, as the valence and conduction bands overlap, by at least 0.15 eV.", "Its bands, in r²SCAN+rVV10, touch or overlap only slightly, and that functional can close a real gap."], "on_the_method": {"known_error": "On compounds with a large volume per atom in our tests, it missed measured formation enthalpies by 0.06 eV per atom and volumes by 1.7% on average. Its competing phases and elements may have used any of our builds. Put on one zero, their energies agreed within 0.13 meV per atom in nine of ten, but about one magnetic run in fifty ended in another state."}}, "run_times": {"relaxation_and_ground_state": ["The learned potential PET-MAD, first guess at the structure, which DFT may not use (12 atoms): 20 s on 4 vCPUs (AMD EPYC).", "r²SCAN+rVV10 single point (12 atoms, 36 k-points, spin-polarised): 25 s on 4 vCPUs (Intel Xeon).", "r²SCAN+rVV10 single point, 21 runs: from 5 s (12 atoms, 168 k-points, light settings) to 79 s (24 atoms, 160 k-points, spin-polarised) on 16 vCPUs, summing to 10 min.", "r²SCAN+rVV10 relaxation (12 atoms, 140 k-points, spin-polarised, 5 steps): 33 s on 16 vCPUs (Intel Xeon).", "r²SCAN+rVV10 single point (48 atoms, 48 k-points, spin-polarised, light settings): 11 min on 16 vCPUs (Intel Xeon).", "r²SCAN+rVV10 single point with band energies, 3 runs (12 atoms, 320 k-points, spin-polarised): from 30 s (bands at 35 k-points) to 50 s (bands at 232 k-points) on 16 vCPUs (Intel Xeon), summing to 2.0 min.", "Together these used 6.5 vCPU-hours."]}}